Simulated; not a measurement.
{"formula": "La3Mg7Ga4", "space_group": "C2/m", "property": "relaxed structure and formation energy", "method": {"name": "r²SCAN", "program": "dft", "known_error": "On alloys and other crystals with few anions or none in our tests, it missed measured formation enthalpies by 0.05 eV per atom and volumes by 1.5% on average. Its competing phases and elements may have used any of our builds. Put on one zero, their energies agreed within 0.13 meV per atom in nine of ten, but about one magnetic run in fifty ended in another state."}, "notes": ["A learned potential took the relaxation's first steps, and DFT finished it. No distortion of lower symmetry was looked for, except any that an order of spins or orbitals brings, so the crystal may be unstable against one.", "The hull is built from a list of measured and predicted phases of these elements, in the same method. Most of those were relaxed by a learned potential and then loosely by DFT, which in a few left the potential's cell as it was.", "The states at the Fermi level are averaged over about 0.1 eV.", "A label such as La1 counts that element's sites, in the structure's order.", "The formation energy is relative to double hcp La, hcp Mg and α-Ga.", "Our list of phases has no other structure of this formula, so none was compared."], "structure": {"cell": {"a": 17.273, "b": 4.587, "c": 10.397, "beta": 125.7}, "sites": [["La", "2a", 0, 0, 0], ["La", "4i", 0.3015, 0, 0.2913], ["Mg", "2c", 0, 0, 0.5], ["Mg", "4i", 0.1637, 0, 0.4277], ["Mg", "4i", 0.3258, 0, 0.9822], ["Mg", "4i", 0.493, 0, 0.7016], ["Ga", "4i", 0.1248, 0, 0.8408], ["Ga", "4i", 0.347, 0, 0.7383]], "relaxed_in": "r²SCAN", "before_relaxation": {"source": "a calculated one from the Alexandria database", "space_group": "C2/m", "cell": {"a": 17.269, "b": 4.616, "c": 10.427, "beta": 125.86}, "sites": [["La", "2a", 0, 0, 0], ["La", "4i", 0.3007, 0, 0.2879], ["Mg", "2c", 0, 0, 0.5], ["Mg", "4i", 0.1635, 0, 0.4288], ["Mg", "4i", 0.3277, 0, 0.9833], ["Mg", "4i", 0.492, 0, 0.6978], ["Ga", "4i", 0.1256, 0, 0.8407], ["Ga", "4i", 0.3471, 0, 0.7394]]}}, "values": {"formation_energy_eV_per_atom": -0.408, "energy_above_hull_meV_per_atom": 19, "cohesive_energy_eV_per_atom": 2.92, "band_gap_eV": 0.0, "states_at_fermi_level_per_eV_per_atom": 0.41, "unenhanced_sommerfeld_coefficient_mJ_per_K2_per_mol_of_atoms": 0.98, "density_g_per_cm3": 4.3, "volume_Å3_per_atom": 23.89, "magnetic_order": "none", "dimensions_of_bonding": 3, "is_polar": false, "nearest_neighbours_Å": {"Mg–Ga": 2.75, "La–Ga": 3.29}, "neighbours": {"La1": "6 Ga (4 at 3.35 and 2 at 3.40 Å) and 10 Mg (2 at 3.62, 4 at 3.70 and 4 at 3.80 Å)", "La2": "5 Ga (2 at 3.29, 2 at 3.32 and 1 at 3.82 Å) and 10 Mg at 3.30 to 3.61 Å", "Mg1": "2 Ga at 2.88 Å, 6 Mg (4 at 3.16 and 2 at 3.32 Å) and 4 La at 3.61 Å [cuboctahedron]", "Mg2": "3 Ga (2 at 2.81 and 1 at 2.92 Å), 5 Mg (2 at 3.19, 1 at 3.32 and 2 at 3.34 Å) and 4 La (1 at 3.41, 2 at 3.48 and 1 at 3.62 Å)", "Mg3": "4 Ga (2 at 2.75, 1 at 2.77 and 1 at 2.87 Å), 1 Mg at 2.93 Å and 5 La (2 at 3.30, 1 at 3.48 and 2 at 3.70 Å) [2 more Mg at 3.66 Å]", "Mg4": "3 Ga (1 at 2.76 and 2 at 2.95 Å), 5 Mg (1 at 2.93, 2 at 3.16 and 2 at 3.19 Å) and 4 La (1 at 3.51, 1 at 3.56 and 2 at 3.80 Å)", "Ga1": "6 Mg at 2.75 to 2.95 Å and 4 La (2 at 3.29, 1 at 3.40 and 1 at 3.82 Å)", "Ga2": "5 Mg at 2.76 to 2.92 Å and 4 La (2 at 3.32 and 2 at 3.35 Å)"}, "lowest_mixture_of_other_formulas": [{"formula": "LaMg2Ga2", "space_group": "I4/mmm", "share_of_atoms": 0.483, "formation_energy_eV_per_atom": -0.523, "structure_is_from": "OQMD"}, {"formula": "LaMgGa", "space_group": "P-62m", "share_of_atoms": 0.277, "formation_energy_eV_per_atom": -0.548, "structure_is_from": "the Materials Project"}, {"formula": "La2Mg17", "space_group": "P6_3/mmc", "share_of_atoms": 0.239, "formation_energy_eV_per_atom": -0.093, "structure_is_from": "the Materials Project"}], "energy_above_that_mixture_meV_per_atom": 19}, "notes_on_the_results": {"notes": ["The relaxed crystal is itself among the listed phases, one from Alexandria.", "No lower state came from starting with parallel or opposed spins."]}, "run_times": {"relaxation_and_ground_state": ["The learned potential PET-MAD, first guess at the structure, which DFT may not use (14 atoms): 11 s on 4 vCPUs (Intel Xeon).", "r²SCAN single point, 2 runs (14 atoms): 16 s (96 k-points, light settings) and 26 s (36 k-points, spin-polarised) on 4 vCPUs (AMD EPYC).", "r²SCAN single point, 9 runs: from 12 s (14 atoms, 96 k-points, spin-polarised, light settings) to 22 s (28 atoms, 48 k-points, spin-polarised, light settings) on 16 vCPUs (AMD EPYC), summing to 2.6 min.", "r²SCAN relaxation (14 atoms, 135 k-points, 5 steps): 13 s on 16 vCPUs (AMD EPYC).", "r²SCAN single point with band energies (14 atoms, 135 k-points, bands at 218 k-points): 26 s on 16 vCPUs (AMD EPYC).", "Together these used 56 vCPU-minutes."]}}